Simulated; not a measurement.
{"step": "Cu(acac)2* → Cu(CH3C(O)CHC(CH2)O)(acac)* + H*", "covered_by": "acac*, 2 in the cell, or 1.1 a nm²", "abbreviations": {"acac": "acetylacetonate, C5H7O2"}, "face": "θ-CuAl₂(001)", "about": "Part of a network of reactions for the thermal atomic layer deposition of CuAl2 on itself. The slab was cut from the crystal at rev-vdW-DF2's lattice (a = 6.044, c = 4.870 Å), and is 7.1 Å thick, with its lowest 55% of atoms held and Al outermost. In rev-vdW-DF2 it had the lowest surface energy of 29 endings of 9 low-index faces that aren't polar, each in its smallest cell, at chemical potentials midway between those of the film's equilibria with its two neighbouring solids. In rev-vdW-DF2's tests of this slab with Cl, CO and an adatom, a finer k-mesh than the energies' moved an energy of adsorption by up to 0.07 eV (5.8%), a wider cell (where the site was the same) by 0.02 eV (1.8%), and more held layers by 0.10 eV (8.0%), where the percentages are of those energies' mean size. The film is taken to be this form of the crystal, though it may grow in another, or be amorphous.", "method": "Plane-wave PAW DFT in our DFT code. rev-vdW-DF2 made the structures and vibrations, from starts that learned potentials proposed, and r²SCAN+rVV10, optB88-vdW and RPBE are single points on those structures. optB88-vdW is close kin to rev-vdW-DF2, so their agreement shows little. RPBE has no dispersion, so it binds large fragments too weakly, to the slab and to each other. A star marks what is adsorbed. Energies are electronic, with no zero-point energy unless they say so. PET-MAD ran with D3 dispersion. The slab is Al80Cu30, with its lowest 60 atoms held, in a cell of 1.83 nm² by 25 Å, with a dipole correction. Its k-mesh is 2×2 shifted for structures and 3×3 for energies, which are extrapolated from a Gaussian smearing of 0.2 eV. Each energy had a search for lower electronic states. rev-vdW-DF2's also tested for a magnet, and the other methods have spin only where it found one. In a bond or a structure the slab's atoms are marked (s) and the layer's (l), and z is from the slab's highest atom under the layer alone. Atoms count as bonded within 1.22 times the sum of their covalent radii plus 0.1 Å, and hollows of different stacking aren't told apart. Wavenumbers are with the slab held still, so by the reduced mass the stretch of a bond to one of its atoms is too low, by up to about half where that atom is much the lighter. The layer is held still too, so the stretch of a heavy atom's bond to one of its light atoms can be several times too low. The layer's copies are spectators, and whatever the equation names is added to them. Every structure has that same count, which stay whole on the slab but are arranged anew, and its energy is taken against the layer alone, as its own search arranged it, which needn't be the lowest way. What is added can squeeze the spectators into the rest of a small cell, which can cost more than on a wide face at this coverage. Only a metal atom that is added, bare or in a complex, may bond to spectators, and not if one of its ligands is their like. Any other bond to one counts as another species, and so as another step. Whether such a layer would form, or last at a process's temperature, isn't tested here. Each reactant and product is at its lowest found, in a cell of its own with the whole layer. But Cu(acac)2* was sought by landing the free molecule, so a lower form may lie behind a barrier. A path may pass through such a form, and the values still count from the given one.", "the_layer_alone_in_rev-vdW-DF2": {"copies_by_their_bonds": {"C to 1 Al; O to 1 Al; O to 2 Al": 1, "C to 1 Al; O to 2 Al (×2)": 1}}, "search": "The learned potential PET-MAD began 18 scans and 40 guesses with the bonds half made, tried tops in 80 further arrangements of the spectators, and refined the lowest. A further search put DFT's top on the clean face among the spectators. DFT tried only the lowest few paths, and a lower one may exist. Moves between sites, of the spectators too, are taken to be faster than the step.", "known_errors": ["Against 15 barriers of small molecules on Ru, Rh, Ir and NiAl, derived from measurements (three are those of functionals that match molecular beams, one of them RPBE), the mean absolute error was 0.41 eV (46% of the mean size) in rev-vdW-DF2, 0.50 (55%) in r²SCAN+rVV10, 0.35 (39%) in optB88-vdW and 0.16 (18%) in RPBE. On average rev-vdW-DF2 put the 7 from the gas 0.56 eV (77%) too low, the 5 splittings on the surface 0.29 eV (31%) too low and the 3 recombinations 0.28 eV (22%) too high. In rev-vdW-DF2, 29 differences between them of over 0.2 eV (0.87 on average) were 58% off, and 86% had the right sign. So rev-vdW-DF2 missed our pass mark (0.2 eV and 25%, with differences under 50% off and 85% right in sign). RPBE met it. Trends between faces are barely tested. No measured case had a halogen, a precursor or a large ligand, or was on Mo or a silicide.", "In all 26 whole reactions that were checked against tabulated enthalpies (of metal halides, carbonyls and RuO₄), all four methods put the way from the gaseous precursor to the film too far uphill, by a mean 1.6 to 1.9 eV a molecule (47% to 57% of the mean size). Their spread doesn't show this error, and how it's shared among the steps is unknown.", "That check is of clean faces. Among spectators only two values were checked, water's binding among O on Ru and CO's barrier to burning among O on Rh (with 0.44 of a layer, against the measured 0.5), and the mean absolute error was 0.18 eV (20% of the mean size) in rev-vdW-DF2, 0.33 (37%) in r²SCAN+rVV10, 0.18 (21%) in optB88-vdW and 0.27 (30%) in RPBE. These are too few for a pass.", "A lower arrangement may exist. A fragment that is no step's reactant has seldom had such a start.", "Of 161 random states and tops on covered faces, a search twice as long from another seed found one lower by over 0.1 eV for 29 (18%), by 1.12 eV at most, and only a higher one for 25. It found one for 1 of the 2 that had none.", "In 14 random cases with no spin in the narrower cells, VASP's r²SCAN+rVV10 gave the saddles' heights over their two ends within 0.008 eV of this program's on average (1.0% of their mean size), and 0.04 eV at worst."], "outcome": "The top is a saddle that was converged on DFT's forces, with a negative curvature along its mode. DFT relaxations from its two sides gave the structures before and after it. Those could stop at 0.05 eV/Å, so either may be a shelf and no true minimum.", "top_above_the_reactants_eV": {"covered": {"rev-vdW-DF2": 0.9, "r²SCAN+rVV10": 1.04, "optB88-vdW": 0.87, "RPBE": 1.1, "range": "0.23 eV, 24% of their mean size (0.17 eV without RPBE)"}}, "top_above_the_free_molecule_eV": {"covered": {"rev-vdW-DF2": -3.93, "r²SCAN+rVV10": -3.83, "optB88-vdW": -4.37, "RPBE": -0.81, "range": "3.56 eV, 110% of their mean size (0.54 eV without RPBE)", "signs": "agree"}, "clean": {"rev-vdW-DF2": -3.51, "r²SCAN+rVV10": -3.36, "optB88-vdW": -3.79, "RPBE": -1.34}}, "rise_of_the_top_from_the_clean_face_eV": {"rev-vdW-DF2": -0.42, "r²SCAN+rVV10": -0.47, "optB88-vdW": -0.57, "RPBE": 0.53, "range": "1.10 eV, 221% of their mean size (0.15 eV without RPBE)", "signs": "differ, but only by RPBE's"}, "entrance": "PET-MAD pressed the molecule through the layer onto the slab and lifted it off in several ways, and DFT relaxed only the highest point of the lowest one or two, with the height of its centre held and springs that keep its bonds from stretching far, which can raise it. A point whose layer then moved by over 0.8 Å is passed over, so the easiest way in may be lower. It lay 5.4 Å from the slab, and at -0.18 eV against the free molecule in rev-vdW-DF2. So no clear barrier over the gas was seen, but the potential may hide one further in. The layer moved by up to 0.3 Å in that relaxation, so a point further in may lie higher.", "rates": {"about": "By transition-state theory, at kT/h over the highest in free energy of the top and the two sides, with no tunnelling, diffusion or count of equivalent paths. Where two fragments meet, a constant is per site, and is to be multiplied by both coverages. The adsorbate's atoms vibrate harmonically on a rigid slab, with imaginary modes and those under 50 cm⁻¹ raised to that, which understates the entropy of what is loosely bound. They leave out the layer's own vibrations and the entropy of its arrangements. The products apart have no energy here, so no rise to them is counted.", "°C": [200, 300, 400], "forward": {"rev-vdW-DF2_zero_point_change_to_the_top_eV": -0.17, "rev-vdW-DF2_prefactor_over_the_top_at_300_°C_per_s": "6.6e+11", "log10_rate_constant_per_s": {"rev-vdW-DF2": [4.0, 5.4, 6.4], "r²SCAN+rVV10": [2.6, 4.2, 5.4], "optB88-vdW": [4.3, 5.7, 6.6], "RPBE": [1.9, 3.6, 4.9], "range": [2.4, 2.1, 1.7], "range_without_RPBE": [1.7, 1.5, 1.2]}}, "from_the_gas": {"about": "Of an ideal gas that is trapped at every collision, and then either leaves or takes this step, on 15 sites a nm². It assumes a free way to where the path begins, which may be a ready hole in the layer, so the real chance may be orders of magnitude lower.", "collisions_per_site_and_s_at_10_Pa": [5000.0, 4500.0, 4200.0], "log10_chance_per_collision_if_the_way_in_is_free": {"rev-vdW-DF2": [0.0, 0.0, 0.0], "r²SCAN+rVV10": [0.0, 0.0, 0.0], "optB88-vdW": [0.0, 0.0, 0.0], "RPBE": [0.0, -0.3, -1.2], "range": [0.0, 0.3, 1.2], "range_without_RPBE": [0.0, 0.0, 0.0]}}}, "in_rev-vdW-DF2": {"apart": {"Cu(acac)2*": "Cu to 4 Al and 1 Cu; C to 1 Al; O to 2 Al; O to 1 Al (×3)"}, "along_the_path": {"before": {"eV_against_the_top_on_the_structures_mesh": -0.96, "parting_C16–H17_Å": 1.1, "bonded": "Cu to 4 Al and 1 Cu; C to 1 Al; O to 2 Al; O to 1 Al (×3)"}, "top": {"eV_against_the_top_on_the_structures_mesh": 0.0, "parting_C16–H17_Å": 1.68, "bonded": "Cu to 4 Al and 1 Cu; C to 1 Al; O to 2 Al; O to 1 Al (×3); H to 1 Al"}, "after": {"eV_against_the_top_on_the_structures_mesh": -0.45, "parting_C16–H17_Å": 2.86, "bonded": "Cu to 4 Al and 1 Cu; C to 1 Al; O to 2 Al; O to 1 Al (×3); H to 1 Al"}}, "at_the_top": {"bonds_to_the_slab_Å": {"Cu1–Cu(s)": [2.4], "Cu1–Al(s)": [2.56, 2.58, 2.69, 2.81], "C6–Al(s)": [2.09], "O7–Al(s)": [1.83, 1.92], "O15–Al(s)": [1.82], "H17–Al(s)": [1.77], "O21–Al(s)": [1.8], "O29–Al(s)": [1.87]}, "own_bonds_Å": {"C2–C6": 1.52, "C6–O7": 1.53, "C6–C8": 1.49, "C8–C10": 1.35, "C10–C11": 1.49, "Cu1–O15": 2.1, "C10–O15": 1.37, "C16–C20": 1.4, "C20–O21": 1.35, "C20–C22": 1.44, "C22–C24": 1.37, "C24–C25": 1.5, "Cu1–O29": 2.11, "C24–O29": 1.36}, "bader_charge_e": -4.38, "bader_charges_e": {"Cu1": 0.07, "C2": 0.02, "C6": -0.2, "O7": -1.42, "C8": -0.06, "C10": 0.49, "C11": 0.04, "O15": -1.33, "C16": -0.06, "C20": 0.55, "O21": -1.36, "C22": -0.04, "C24": 0.53, "C25": 0.03, "O29": -1.33}, "work_function_eV": {"the_layer_alone": 3.69, "with_it": 3.61}, "wavenumbers_cm-1": "940i 60 62 70 86 95 113 130 149 150 160 167 184 190 198 218 221 245 251 266 268 283 287 326 343 382 418 444 473 483 497 514 533 542 606 607 626 651 702 734 773 810 866 884 891 929 930 983 989 1006 1009 1016 1017 1054 1107 1134 1141 1172 1276 1288 1297 1339 1348 1355 1359 1409 1410 1410 1422 1423 1425 1473 1562 1626 2901 2908 2922 2957 2958 2966 3020 3026 3032 3042 3066 3076 3131", "to_the_nearest_spectators_Å": ["Cu1–H(l) 2.63", "C2–O(l) 3.13"], "structure_Å": "Cu1 0.00 0.00 0.98; C2 -4.63 -2.61 2.34; H3 -4.88 -3.48 2.97; H4 -5.51 -2.42 1.70; H5 -4.47 -1.73 2.99; C6 -3.38 -2.91 1.53; O7 -3.06 -1.65 0.73; C8 -2.27 -3.21 2.48; H9 -2.54 -3.86 3.31; C10 -1.00 -2.75 2.45; C11 0.04 -3.00 3.49; H12 -0.35 -3.62 4.31; H13 0.41 -2.05 3.90; H14 0.92 -3.50 3.04; O15 -0.55 -1.99 1.40; C16 4.30 -1.37 2.49; H17 5.45 -1.41 1.27; H18 4.20 -2.45 2.37; H19 5.02 -1.03 3.24; C20 3.18 -0.57 2.24; O21 2.14 -1.06 1.54; C22 3.08 0.77 2.78; H23 3.84 1.02 3.52; C24 2.14 1.73 2.55; C25 2.12 3.04 3.29; H26 1.17 3.16 3.82; H27 2.19 3.87 2.57; H28 2.95 3.11 4.01; O29 1.15 1.64 1.62; Cu(s) 0.02 -0.22 -1.41; Al(s) -1.79 1.36 -0.30; Al(s) 1.46 1.74 -0.22; Al(s) -1.41 -1.96 -0.21; Al(s) 1.99 -1.61 -0.17; Al(s) -3.54 -4.22 -0.09; Al(s) -4.36 -1.01 -0.39; Al(s) 6.30 -1.41 -0.28; H(l) -2.09 0.21 2.56; O(l) -5.80 -5.34 1.32"}}, "doubts": ["Some of these results are doubtful; see the notes after them."], "notes_on_the_results": {"doubts": ["On PET-MAD 23 of 56 starts of Cu(acac)2* broke up, so it may split where it reaches the slab, as most of those starts put it in a ready hole in the layer. Its state is only the lowest that stayed whole."]}, "run_times": ["a search for a fragment's layers with the learned potential PET-MAD (250 atoms): 6,349 s on 16 vCPUs (AMD EPYC).", "anneals by molecular dynamics, and relaxations with a learned potential, and not DFT (138 atoms): 85 s on one shared H100.", "relaxations with a learned potential, and not DFT (138 atoms): 3 s on one shared H100.", "rev-vdW-DF2 relaxation of a slab in our DFT code, 5 runs (138 atoms): 132 to 408 s each on 16 vCPUs (AMD EPYC).", "rev-vdW-DF2 single point on a slab in our DFT code, with a search for lower electronic states, 4 runs (138 to 167 atoms): 54 to 561 s each on 16 vCPUs (AMD EPYC, Intel Xeon).", "a search for a fragment's poses with the learned potential PET-MAD (139 atoms): 1,261 s on 16 vCPUs (AMD EPYC).", "a search for a step's saddles with the learned potential PET-MAD, 3 runs (139 to 167 atoms): 1,203 to 3,421 s each on 16 vCPUs (AMD EPYC, Intel Xeon).", "a search for a fragment's poses among spectators with the learned potential PET-MAD (167 atoms): 5,643 s on 16 vCPUs (Intel Xeon).", "rev-vdW-DF2 search for a saddle and its ends in our DFT code, with the learned potential PET-MAD choosing the steps, 3 runs (167 atoms): 1,186 to 3,796 s each on 16 vCPUs (AMD EPYC, Intel Xeon).", "r²SCAN+rVV10 single point on a slab in our DFT code, with a search for lower electronic states, 2 runs (138 to 167 atoms): 315 to 413 s each on 16 vCPUs (Intel Xeon).", "optB88-vdW single point on a slab in our DFT code, with a search for lower electronic states, 2 runs (138 to 167 atoms): 137 to 166 s each on 16 vCPUs (Intel Xeon).", "RPBE single point on a slab in our DFT code, with a search for lower electronic states, 2 runs (138 to 167 atoms): 80 to 234 s each on 16 vCPUs (AMD EPYC, Intel Xeon).", "rev-vdW-DF2 force constants of an adsorbate by finite differences in our DFT code, 5 runs (167 atoms): 752 to 2,468 s each on 16 vCPUs (AMD EPYC, Intel Xeon)."]}